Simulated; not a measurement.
{"formula": "C18H18O2", "space_group": "P-1", "property": "band gap", "method": {"name": "HSE06, without phonons or spin–orbit coupling, but for the values that name the coupling", "program": "dft", "known_error": "In our tests on crystals of molecules or rare-gas atoms, HSE06's gap was 2 to 4.6 eV narrower than our G₀W₀'s and 3.8 narrower than one measured band gap, though 0.3 above one edge of absorption."}, "notes": ["Coordinates of k are in the reciprocal axes of the conventional cell."], "structure": {"cell": {"a": 5.681, "b": 7.368, "c": 8.149, "alpha": 94.88, "beta": 104.74, "gamma": 94.34}, "sites": [["C", "2i", 0.0112, 0.2168, 0.2317], ["C", "2i", 0.0376, 0.7562, 0.4814], ["C", "2i", 0.053, 0.2988, 0.7061], ["C", "2i", 0.1033, 0.2766, 0.4042], ["C", "2i", 0.2212, 0.8768, 0.8283], ["C", "2i", 0.2722, 0.8476, 0.5438], ["C", "2i", 0.3065, 0.3968, 0.7752], ["C", "2i", 0.3641, 0.9083, 0.7159], ["C", "2i", 0.3765, 0.4437, 0.9675], ["H", "2i", 0.1171, 0.2446, 0.142], ["H", "2i", 0.2346, 0.5166, 1.0053], ["H", "2i", 0.2849, 0.3492, 0.449], ["H", "2i", 0.2894, 0.9222, 0.9634], ["H", "2i", 0.3154, 0.5211, 0.7108], ["H", "2i", 0.3793, 0.8704, 0.4536], ["H", "2i", 0.3828, 0.3162, 0.0277], ["H", "2i", 0.4388, 0.3126, 0.7368], ["H", "2i", 0.4533, 0.0203, 0.2385], ["O", "2i", 0.0767, 0.7363, 0.1995]], "relaxed_in": "r²SCAN+rVV10", "starting_structure": "a measured one from the Crystallography Open Database"}, "values": {"band_gap_eV": 4.43, "gap_type": "direct", "valence_top_at": "zone-boundary point k = (0.5, −0.5, 0)", "conduction_bottom_at": "zone-boundary point k = (0.5, −0.5, 0)", "least_direct_gap_eV": 4.43, "band_gap_with_spin_orbit_eV": 4.43}, "ground_state": {"method": "r²SCAN+rVV10", "program": "dft", "energy_above_hull_meV_per_atom": 152, "band_gap_eV": 3.2, "magnetic_order": "none"}, "notes_on_the_results": {"notes": ["The conduction bands are as low at the zone-boundary point k = (0.5, 0, −0.5), to within 0.01 eV.", "Spin–orbit coupling doesn't change the gap in r²SCAN on this structure, and so is taken not to change HSE06's.", "The remaining notes are on the crystal's structure and ground state.", "Its volume ends 6% smaller than in the measured structure from which it began. The calculation leaves out thermal and zero-point expansion."]}, "run_times": {"this_property": ["HSE06 single point with band energies (38 atoms, 20 k-points, bands at 8 k-points): 17 s on 16 vCPUs (AMD EPYC).", "r²SCAN single point, 2 runs (38 atoms): 4 s (36 k-points) and 10 s (140 k-points) on 16 vCPUs (AMD EPYC).", "r²SCAN single point with band energies, 2 runs (38 atoms, 36 k-points): 6 s (bands at 45 k-points) and 10 s (bands at 130 k-points) on 16 vCPUs (AMD EPYC).", "r²SCAN+SOC single point with band energies (38 atoms, 36 k-points, with a search for the band edges over many further k-points): 21 s on 16 vCPUs (AMD EPYC).", "Together these used 18 vCPU-minutes.", "Of these, the runs added for a study of the band edges with spin–orbit coupling (methods run: r²SCAN, r²SCAN+SOC) used 14 vCPU-minutes.", "A calculation may also rest on runs that weren't added for it."]}}